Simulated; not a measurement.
{"formula": "C11H12N2OS", "space_group": "P-1", "property": "band gap under pressure", "method": {"name": "r²SCAN+rVV10, from cells of slightly less and more volume with the shape and atoms relaxed, at 0 K", "program": "dft", "known_error": "In our tests of r²SCAN on nine mostly stiff crystals without moments, the gap's dE/d ln V was on average 1.0 eV from the measured one and its dE/dP 7 meV per GPa, though a soft crystal's error per GPa can be many times that."}, "notes": ["Its molecules, chains or layers are only weakly bound to one another, so the modulus, and any slope per GPa, is rough.", "The remaining notes are on the crystal's structure and ground state.", "In a crystal of molecules, the gap in r²SCAN+rVV10 was typically 35 to 45% narrower than by G₀W₀ in our tests."], "caution": "Some of these results are doubtful; see the notes after them.", "values": {"gap_slope_with_pressure_meV_per_GPa": -111, "gap_slope_with_log_volume_eV": 1.37, "least_direct_gap_slope_with_log_volume_eV": 0.98, "hydrostatic_bulk_modulus_GPa": 12.3}, "structure": {"cell": {"a": 5.234, "b": 7.291, "c": 13.442, "alpha": 93.12, "beta": 90.41, "gamma": 106.83}, "sites": [["C", "2i", 0.0525, 0.3512, 0.3073], ["C", "2i", 0.0682, 0.6464, 0.8654], ["C", "2i", 0.0728, 0.2329, 0.6403], ["C", "2i", 0.0867, 0.3091, 0.4672], ["C", "2i", 0.0968, 0.169, 0.8229], ["C", "2i", 0.1216, 0.4103, 0.2114], ["C", "2i", 0.2096, 0.7656, 0.6778], ["C", "2i", 0.2413, 0.2668, 0.7339], ["C", "2i", 0.2777, 0.2144, 0.9156], ["C", "2i", 0.328, 0.7593, 0.8487], ["C", "2i", 0.4013, 0.8204, 0.7543], ["H", "2i", 0.0133, 0.6015, 0.9398], ["H", "2i", 0.0275, 0.0139, 0.8064], ["H", "2i", 0.0811, 0.7837, 0.1641], ["H", "2i", 0.1761, 0.1407, 0.9792], ["H", "2i", 0.3206, 0.4982, 0.197], ["H", "2i", 0.3115, 0.4225, 0.7496], ["H", "2i", 0.3411, 0.3686, 0.9361], ["H", "2i", 0.3955, 0.4099, 0.5706], ["H", "2i", 0.4197, 0.2209, 0.7179], ["H", "2i", 0.3996, 0.0905, 0.2604], ["H", "2i", 0.4572, 0.1689, 0.9033], ["H", "2i", 0.4734, 0.8001, 0.9097], ["O", "2i", 0.1598, 0.8668, 0.3664], ["N", "2i", 0.2017, 0.3255, 0.5603], ["N", "2i", 0.2171, 0.3934, 0.3917], ["S", "2i", 0.2467, 0.8257, 0.5547]], "relaxed_in": "r²SCAN+rVV10", "starting_structure": "a measured one from the Crystallography Open Database"}, "ground_state": {"method": "r²SCAN+rVV10", "program": "dft", "energy_above_hull_meV_per_atom": 149, "band_gap_eV": 3.49, "magnetic_order": "none"}, "notes_on_the_results": {"notes": ["With 2% less and more volume (steps of 0.02 in ln V), and the shape and atoms relaxed, the pressure changes by +0.27 and −0.22 GPa, which is a bulk modulus of 12.3 GPa. Each 1% of volume changes a by 0.33%, b by 0.41% and c by 0.30%, and the angles too.", "The r²SCAN+rVV10 gap changes by −27 meV when squeezed and by +27 meV when stretched, so dE/d ln V is 1.37 eV and dE/dP is −111.1 meV per GPa.", "The least direct gap changes by −19 meV when squeezed and by +20 meV when stretched, so its dE/d ln V is 0.98 eV and its dE/dP is −79.6 meV per GPa.", "A slope of under 1 eV in the volume is within the method's error, so even its sign is unsure."]}, "run_times": {"this_property": ["r²SCAN+rVV10 relaxation in a fixed cell, 11 runs (54 atoms, 96 k-points): from 27 s (5 steps) to 3.5 min (8 steps) on 16 vCPUs, summing to 15 min.", "r²SCAN+rVV10 single point with band energies, 3 runs (54 atoms, 24 k-points, bands at 46 k-points): 7 to 28 s each on 16 vCPUs, summing to 52 s.", "Together these used 4.3 vCPU-hours."]}}